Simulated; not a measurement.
{"formula": "C12H15N3O", "space_group": "P-1", "property": "band gap", "method": {"name": "HSE06, without phonons or spin–orbit coupling, but for the values that name the coupling", "program": "dft", "known_error": "In our tests on crystals of molecules or rare-gas atoms, HSE06's gap was 2 to 4.6 eV narrower than our G₀W₀'s and 3.8 narrower than one measured band gap, though 0.3 above one edge of absorption."}, "notes": ["Coordinates of k are in the reciprocal axes of the conventional cell."], "values": {"band_gap_eV": 4.41, "gap_type": "indirect, but nearly direct", "valence_top_at": "zone-boundary point k = (0, 0.5, 0)", "conduction_bottom_at": "zone-boundary point k = (0.5, −0.5, 0.5)", "least_direct_gap_eV": 4.43, "least_direct_gap_at": "zone-boundary point k = (0, 0.5, 0)", "band_gap_with_spin_orbit_eV": 4.41}, "structure": {"cell": {"a": 5.931, "b": 6.56, "c": 14.028, "alpha": 96.96, "beta": 90.91, "gamma": 100.57}, "sites": [["C", "2i", -0.0138, 0.2232, 0.1229], ["C", "2i", 0.0561, 0.8658, 0.7927], ["C", "2i", 0.0508, 0.9129, 0.3318], ["C", "2i", 0.0761, 0.7967, 0.5652], ["C", "2i", 0.0785, 0.3141, 0.6921], ["C", "2i", 0.0967, 0.0209, 0.2427], ["C", "2i", 0.1826, 0.2043, 0.0716], ["C", "2i", 0.2262, 0.3049, 0.9815], ["C", "2i", 0.2928, 0.0007, 0.1919], ["C", "2i", 0.3214, 0.2922, 0.6721], ["C", "2i", 0.3356, 0.0923, 0.108], ["C", "2i", 0.5214, 0.4589, 0.7023], ["H", "2i", 0.0255, 0.4181, 0.6439], ["H", "2i", 0.0563, 0.3811, 0.7656], ["H", "2i", 0.1357, 0.6902, 0.9037], ["H", "2i", 0.0733, 0.2684, 0.9335], ["H", "2i", 0.2094, 0.8459, 0.7541], ["H", "2i", 0.2115, 0.9236, 0.3726], ["H", "2i", 0.224, 0.5694, 0.4956], ["H", "2i", 0.2708, 0.4752, 0.9982], ["H", "2i", 0.367, 0.2522, 0.9424], ["H", "2i", 0.3205, 0.5817, 0.3253], ["H", "2i", 0.4143, 0.8089, 0.5313], ["H", "2i", 0.4152, 0.9156, 0.2193], ["H", "2i", 0.4924, 0.0785, 0.071], ["H", "2i", 0.5, 0.6047, 0.6761], ["H", "2i", 0.4618, 0.5087, 0.2191], ["O", "2i", 0.1234, 0.305, 0.4388], ["N", "2i", 0.1165, 0.9997, 0.6076], ["N", "2i", 0.2571, 0.7185, 0.5305], ["N", "2i", 0.3364, 0.1167, 0.6231]], "relaxed_in": "r²SCAN+rVV10", "starting_structure": "a measured one from the Crystallography Open Database"}, "ground_state": {"method": "r²SCAN+rVV10", "program": "dft", "energy_above_hull_meV_per_atom": 154, "band_gap_eV": 3.46, "magnetic_order": "none"}, "notes_on_the_results": {"notes": ["Spin–orbit coupling doesn't change the gap in r²SCAN on this structure, and so is taken not to change HSE06's.", "The remaining notes are on the crystal's structure and ground state.", "Its volume ends 8% smaller than in the measured structure from which it began. The calculation leaves out thermal and zero-point expansion."]}, "run_times": {"this_property": ["HSE06 single point with band energies (62 atoms, 12 k-points, bands at 7 k-points): 29 s on 16 vCPUs (AMD EPYC).", "r²SCAN single point, 2 runs (62 atoms): 6 s (18 k-points) and 17 s (80 k-points) on 16 vCPUs (AMD EPYC).", "r²SCAN single point with band energies, 2 runs (62 atoms, 18 k-points): 9 s (bands at 29 k-points) and 46 s (bands at 84 k-points) on 16 vCPUs (AMD EPYC).", "r²SCAN+SOC single point with band energies (62 atoms, 18 k-points, with a search for the band edges over many further k-points): 26 s on 16 vCPUs (AMD EPYC).", "Together these used 35 vCPU-minutes.", "Of these, the runs added for a study of the band edges with spin–orbit coupling (methods run: r²SCAN, r²SCAN+SOC) used 28 vCPU-minutes.", "A calculation may also rest on runs that weren't added for it."]}}